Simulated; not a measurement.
{"formula": "FeInF6", "space_group": "R-3", "property": "dielectric response", "method": {"name": "r²SCAN+U (U = 2.5 eV on Fe) finite displacements for the vibrations and the Born charges, by forces and Berry phases, and HSE06 perturbation theory for the electronic permittivity, at 0 K, in its magnetic order and averaged over that order's domains", "program": "dft", "known_error": "In our tests of this method on magnetic insulators in which HSE06 gave a value, most of them with a U, the electronic permittivity was typically 5% from the measured one (12 crystals, whose mean errors reached 10%), and the static one typically 7% (15, many measured at room temperature, whose mean errors reached 21%)."}, "notes": ["Perturbation theory here doesn't take r²SCAN with spin, so the electronic permittivity is HSE06's, on the same structure.", "The indices and the reflectance, at normal incidence, hold well below the gap and above the vibrations, and the polarisability is by Clausius and Mossotti's relation. A single permittivity is a mean over directions, and the single index and the reflectance follow from the mean electronic permittivity. The principal indices are listed lowest first, and the birefringence is their spread.", "Tensors have x along a and y in the plane of a and b, and a Born tensor is that of the atom at its site's listed position, with a row for each direction of the field.", "The listed frequencies are harmonic, at Γ and transverse, with each degenerate set given once. Stability away from Γ wasn't calculated.", "The remaining notes are on the crystal's structure and ground state.", "In our tests on five chlorides and bromides, the gap in r²SCAN with a U was up to 1.5 eV too narrow. We have tested no fluoride, whose gap may be several eV too narrow.", "r²SCAN+U can choose the wrong magnetic order, or give one to a crystal that really has none."], "values": {"static_permittivity": 6.8, "electronic_permittivity": 2.33, "ionic_permittivity": 4.47, "refractive_index": 1.53, "principal_refractive_indices": [1.519, 1.519, 1.539], "birefringence": 0.019, "reflectance_below_the_gap": 0.043, "electronic_polarisability_Å3_per_formula_unit": 7.97, "static_permittivity_tensor": [[6.46, 0, 0], [0, 6.46, 0], [0, 0, 7.48]], "electronic_permittivity_tensor": [[2.31, 0, 0], [0, 2.31, 0], [0, 0, 2.37]], "born_charges_e": [{"site": "Fe", "mean": 3.53, "tensor": [[3.47, 0.37, 0], [-0.37, 3.47, 0], [0, 0, 3.65]]}, {"site": "In", "mean": 3.46, "tensor": [[3.39, -0.37, 0], [0.37, 3.39, 0], [0, 0, 3.59]]}, {"site": "F", "mean": -1.16, "tensor": [[-1.28, -0.38, 0.56], [-0.38, -1.01, 0.39], [0.55, 0.39, -1.21]]}], "infrared_active_frequencies_cm-1": [141, 155, 183, 207, 340, 349, 503, 508], "permittivity_that_each_adds": [0.81, 0.87, 0.89, 0.41, 0.44, 0.01, 0.41, 0.62], "other_optical_frequencies_cm-1": [123, 221, 255, 286, 417, 614], "highest_polar_longitudinal_frequency_cm-1": 638}, "structure": {"cell": {"a": 5.188, "c": 14.01}, "sites": [["Fe", "3a", 0, 0, 0], ["In", "3b", 0, 0, 0.5], ["F", "18f", 0.0138, 0.3813, 0.747]], "relaxed_in": "r²SCAN+U (U = 2.5 eV on Fe)", "starting_structure": "a calculated one, made by putting other elements into a structure from the Materials Project or the Crystallography Open Database and relaxing it with the learned potential PET-OMat"}, "ground_state": {"method": "r²SCAN+U", "program": "dft", "energy_above_hull_meV_per_atom": 7, "magnetic_order": "antiferromagnetic"}, "notes_on_the_results": {"notes": ["Of the 4.47 that the ions add to the mean permittivity, 0.89 comes from the vibration at 183 cm⁻¹ (kinetic energy 51% F, 25% In and 24% Fe), 0.87 from that at 155 cm⁻¹ (69% F and 31% In) and 0.81 from that at 141 cm⁻¹ (88% F and 11% In). The polar vibrations' mean frequency, weighted by what each adds and taken over inverse squares, is 192 cm⁻¹.", "The lowest optical vibration's kinetic energy is 100% F, and the highest one's 100% F.", "The structure's symmetry forbids piezoelectricity.", "For comparison, the crystal was relaxed again and calculated wholly in PBEsol, with a U of 3.5 eV on Fe. Its volume there is 3.7% larger. Its gap on the k-mesh is then 3.02 eV. That gives a mean electronic permittivity of 2.63 and a static one of 7.52, with the lowest vibration at 103 cm⁻¹. That relaxation, and any run in PBEsol with phonons or Berry phases, count in this record's times, but not in its values."]}, "run_times": {"this_property": ["r²SCAN+U finite-difference Γ-point phonons with their ground state (16 atoms, 48 k-points, spin-polarised): 4.0 min on 16 vCPUs (AMD EPYC).", "r²SCAN+U single point with Berry-phase polarisation, 25 runs (16 atoms, 60 k-points, spin-polarised): 7 to 19 s each on 16 vCPUs, summing to 5.4 min.", "HSE06 single point (16 atoms, 12 k-points, spin-polarised): 14 s on 16 vCPUs (AMD EPYC).", "HSE06 DFPT permittivity and Born charges with their ground state (16 atoms, 12 k-points, further k-points of its own for the field's response, spin-polarised): 2.6 min on 16 vCPUs (AMD EPYC).", "PBEsol+U single point (16 atoms, 48 k-points, spin-polarised): 14 s on 4 vCPUs (AMD EPYC).", "PBEsol+U single point (16 atoms, 168 k-points, spin-polarised): 14 s on 16 vCPUs (AMD EPYC).", "PBEsol+U relaxation (16 atoms, 48 k-points, spin-polarised, 7 steps): 13 s on 16 vCPUs (AMD EPYC).", "PBEsol+U single point with band energies, 2 runs (16 atoms, 168 k-points, spin-polarised): 18 s (bands at 60 k-points) and 24 s (bands at 156 k-points) on 16 vCPUs (AMD EPYC).", "PBEsol+U DFPT Γ-point phonons, permittivity and Born charges with their ground state (16 atoms, 48 k-points, further k-points of its own for the field's response, spin-polarised): 82 s on 16 vCPUs (AMD EPYC).", "Together these used 3.9 vCPU-hours."]}}